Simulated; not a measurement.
{"formula": "RbLiP2O6", "space_group": "Fdd2", "property": "Bader charges", "method": {"name": "r²SCAN, with Bader's analysis of the density", "program": "our DFT code", "known_error": "In our tests on over 100 crystals, our DFT code's and VASP's mean charges of an element differed by 0.01 e in the median, and by about 0.3 e at most, in perchlorates, where our DFT code's match a calculation with all the electrons."}, "notes": ["A Bader charge is not an oxidation state: in a salt it's usually smaller, and in an alloy it also counts how the atoms share the space.", "Our own script averages the atoms' charges, and gives any maximum of the density on a bond between two like atoms of a non-metal or metalloid to those atoms.", "The remaining notes are on the crystal's structure and ground state.", "The gap in r²SCAN is typically 20 to 30% too narrow, by our tests."], "structure": {"cell": {"a": 18.474, "b": 19.194, "c": 13.001}, "sites": [["Rb", "16b", 0.0034, 0.1294, 0], ["Rb", "16b", 0.12, 0.2735, 0.7664], ["Li", "16b", 0.0226, 0.0908, 0.2735], ["Li", "16b", 0.1022, 0.0116, 0.7971], ["P", "16b", 0.0143, 0.3431, 0.9883], ["P", "16b", 0.0202, 0.3868, 0.2079], ["P", "16b", 0.0808, 0.2479, 0.2477], ["P", "16b", 0.1199, 0.4732, 0.7147], ["O", "16b", 0.0164, 0.304, 0.2285], ["O", "16b", 0.025, 0.3893, 0.8983], ["O", "16b", 0.0348, 0.391, 0.0857], ["O", "16b", 0.0487, 0.1792, 0.2235], ["O", "16b", 0.0512, 0.2743, 0.9937], ["O", "16b", 0.0532, 0.0855, 0.7292], ["O", "16b", 0.057, 0.4319, 0.6778], ["O", "16b", 0.0714, 0.1682, 0.5085], ["O", "16b", 0.0844, 0.4174, 0.2594], ["O", "16b", 0.0875, 0.259, 0.3704], ["O", "16b", 0.1013, 0.0201, 0.9461], ["O", "16b", 0.1086, 0.0296, 0.2916]], "relaxed_in": "r²SCAN", "starting_structure": "a measured one from the Crystallography Open Database"}, "values": {"mean_charges_e": {"Rb": 0.92, "Li": 0.91, "P": 3.86, "O": -1.59}, "mean_basin_volumes_Å3": {"Rb": 27.8, "Li": 3.0, "P": 2.9, "O": 17.7}}, "ground_state": {"method": "r²SCAN", "program": "our DFT code", "energy_above_hull_meV_per_atom": 0, "magnetic_order": "none"}, "run_times": {"this_property": ["Our DFT code, r²SCAN single point with Bader charges (80 atoms, 32 k-points): 85 s on 16 vCPUs (Intel Xeon)."]}}